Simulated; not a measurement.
{"formula": "Cs2NaTiF6", "space_group": "C2/m", "property": "orbital make-up of the electronic states", "method": {"name": "r²SCAN+U (U = 1.4 eV on Ti), with Löwdin's projections of the states", "program": "our DFT code", "known_error": "In our tests on eleven compounds of Cr to Ni, VASP's U, which acts on other orbitals than our DFT code's, gave the d states 1 to 9 points more of the valence edge, in one made the lowest empty state another band's, and moved the d states' centre up by up to 0.4 eV and the anion's p down by up to 0.6 in the five where those were compared, while another choice of orbitals often changes a share by 10 to 60% of itself."}, "notes": ["Our DFT code projects the states on free atoms' orbitals, made orthogonal by Löwdin's method, and our own script averages over energy, so counts and shares are approximate.", "A shell's centre is the mean energy of the middle 80% of its filled states, over all its element's atoms, and its marks are the means around their 10% and 90% points. Its count includes its share of the bonds, so a formally empty shell has one too.", "What a shell has below the lowest energy that is counted, as in the 2s bands of N, O and F, is left out, so its count can be short.", "Energies are from the valence-band top, and states are counted down to −12 eV, or −17 for Cs 5p. A shell may have gaps between its marks, so its centre is a mean and needn't be a level. Weight in a distant band can pull a mark far out, and the centre too.", "The U lowers the filled states of the shell that it acts on and raises the empty ones, so these figures depend on its size.", "The shares of the highest filled and the lowest empty state are means over any states that are degenerate with them. Those within 0.3 eV can differ, since a flatter band nearby can outweigh that state.", "The rest of the states lies in shells that aren't named, such as most elements' outer s, or in no orbital, as between the atoms. Most metals' empty p shells aren't projected on, so their neighbours' counts and shares take in part of that weight.", "The empty d shell of Cs isn't projected on, so the other atoms' shares take in part of that weight.", "These states are calculated without spin–orbit coupling, which would split Cs 5p.", "The remaining notes are on the crystal's structure and ground state.", "In our tests on five chlorides and bromides, the gap in r²SCAN with a U was up to 1.5 eV too narrow. We have tested no fluoride, whose gap may be several eV too narrow.", "r²SCAN+U can choose the wrong magnetic order, or give one to a crystal that really has none.", "A U can give moments to a compound with one d electron that really has none, as it does the metal SrVO₃, and VO₂, whose ions really pair.", "With a U, an order of the d orbitals can distort a crystal far more than it really does."], "caution": "The crystal's structure or ground state is in some doubt; see the notes after the results.", "values": {"filled_shells": {"Cs 5p": {"electrons_per_atom": 5.9, "centre_eV": -8.67, "lower_mark_eV": -9.0, "upper_mark_eV": -7.1}, "Ti 3d": {"electrons_per_atom": 2.0, "centre_eV": -3.65, "lower_mark_eV": -6.7, "upper_mark_eV": 0.0}, "F 2p": {"electrons_per_atom": 5.7, "centre_eV": -5.46, "lower_mark_eV": -6.6, "upper_mark_eV": -4.7}}, "shares_within_0.3_eV_of_the_valence_band_top_percent": {"Ti 3d": 83, "F 2p": 15, "the rest": 2}, "shares_within_0.3_eV_of_the_conduction_band_bottom_percent": {"Ti 3d": 88, "F 2p": 9, "the rest": 2}, "shares_of_the_highest_filled_state_percent": {"Ti 3d": 83, "F 2p": 16, "the rest": 1}, "shares_of_the_lowest_empty_state_percent": {"Ti 3d": 87, "F 2p": 9, "the rest": 4}, "other_spins_edge_below_the_valence_band_top_eV": 4.49, "other_spins_edge_above_the_conduction_band_bottom_eV": 0.65, "top_and_bottom_have_opposite_spins": false}, "structure": {"cell": {"a": 10.856, "b": 6.289, "c": 15.175, "beta": 90.34}, "sites": [["Cs", "4i", 0.0056, 0, 0.7512], ["Cs", "4i", 0.3302, 0, 0.3966], ["Cs", "4i", 0.3333, 0, 0.0889], ["Na", "2a", 0, 0, 0], ["Na", "4i", 0.3371, 0, 0.6437], ["Ti", "2c", 0, 0, 0.5], ["Ti", "4i", 0.3363, 0, 0.8401], ["F", "4i", 0.1549, 0, 0.5738], ["F", "4i", 0.1825, 0, 0.9142], ["F", "4i", 0.4817, 0, 0.7581], ["F", "8j", 0.0729, 0.2283, 0.4274], ["F", "8j", 0.0912, 0.2681, 0.0889], ["F", "8j", 0.2338, 0.2829, 0.2403]], "relaxed_in": "r²SCAN+U (U = 1.4 eV on Ti)", "starting_structure": "a measured one from the Crystallography Open Database"}, "ground_state": {"method": "r²SCAN+U", "program": "our DFT code", "energy_above_hull_meV_per_atom": 0, "magnetic_order": "ferromagnetic", "kind_of_order_is_decided_in_this_method": false}, "notes_on_the_results": {"notes": ["The highest energy at which Cs 5p holds most of the states is −8.25 eV, and the next band begins 1.25 eV above that.", "The remaining notes are on the crystal's structure and ground state.", "The crystal's relaxation began in space group P-3m1 with 30 atoms in the primitive cell, and didn't keep that symmetry.", "The magnetic order is undecided, since the lowest states are too close to rank with confidence.", "The electrons with a U may settle in several states, and this is the lowest that a search found in this cell."]}, "run_times": {"this_property": ["Our DFT code, r²SCAN+U single point with density of states (30 atoms, 75 k-points, 400-point k-mesh for the density of states, spin-polarised): 2.8 min on 16 vCPUs (AMD EPYC)."]}}